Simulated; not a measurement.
{"formula": "InNbO4", "space_group": "C2/m", "property": "Bader charges", "method": {"name": "r²SCAN, with Bader's analysis of the density", "program": "our DFT code", "known_error": "In our tests on over 100 crystals, our DFT code's and VASP's mean charges of an element differed by 0.01 e in the median, and by about 0.3 e at most, in perchlorates, where our DFT code's match a calculation with all the electrons."}, "notes": ["Sites are numbered by element in the order of the structure's list, and are given only where an element's atoms differ by 0.05 e or more.", "A Bader charge is not an oxidation state: in a salt it's usually smaller, and in an alloy it also counts how the atoms share the space.", "Our own script averages the atoms' charges, and gives any maximum of the density on a bond between two like atoms of a non-metal or metalloid to those atoms.", "The remaining notes are on the crystal's structure and ground state.", "In a wide-gap oxide of Ti, V, Nb, Ta, Mo or W, the gap in r²SCAN is typically 0 to 15% below the measured edge of absorption, by our tests."], "caution": "The crystal's structure or ground state is in some doubt; see the notes after the results.", "structure": {"cell": {"a": 13.252, "b": 3.89, "c": 6.967, "beta": 107.35}, "sites": [["In", "4i", 0.1942, 0, 0.2986], ["Nb", "4i", 0.0985, 0, 0.7177], ["O", "4i", 0.0502, 0, 0.3695], ["O", "4i", 0.1312, 0, 0.9877], ["O", "4i", 0.2468, 0, 0.6472], ["O", "4i", 0.3731, 0, 0.3051]], "relaxed_in": "r²SCAN", "starting_structure": "a calculated one from the Open Quantum Materials Database"}, "values": {"mean_charges_e": {"In": 2.03, "Nb": 2.86, "O": -1.22}, "charges_of_unlike_sites_e": {"O1": -1.22, "O2": -1.13, "O3": -1.3, "O4": -1.24}, "mean_basin_volumes_Å3": {"In": 12.3, "Nb": 9.6, "O": 15.5}}, "ground_state": {"method": "r²SCAN", "program": "our DFT code", "energy_above_hull_meV_per_atom": 45, "magnetic_order": "none"}, "notes_on_the_results": {"notes": ["The basins leave out 2% of the cell, where the density is under 0.001 electrons per bohr³.", "The remaining notes are on the crystal's structure and ground state.", "The crystal lies 45 meV per atom above another structure of this formula, a measured one (COD 1524100) in space group P2/c."]}, "run_times": {"this_property": ["Our DFT code, r²SCAN single point with Bader charges (12 atoms, 240 k-points): 17 s on 4 vCPUs (AMD EPYC)."]}}